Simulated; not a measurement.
{"formula": "Mg2FeTaO6", "space_group": "P2_1/m", "property": "Bader charges", "method": {"name": "r²SCAN+U (U = 2.5 eV on Fe), with Bader's analysis of the density", "program": "our DFT code", "known_error": "In our tests on over 100 crystals, our DFT code's and VASP's mean charges of an element differed by 0.01 e in the median, and by about 0.3 e at most, in perchlorates, where our DFT code's match a calculation with all the electrons."}, "notes": ["Sites are numbered by element in the order of the structure's list, and are given only where an element's atoms differ by 0.05 e or more.", "A Bader charge is not an oxidation state: in a salt it's usually smaller, and in an alloy it also counts how the atoms share the space.", "Our own script averages the atoms' charges, and gives any maximum of the density on a bond between two like atoms of a non-metal or metalloid to those atoms.", "The values leave out spin–orbit coupling.", "The remaining notes are on the crystal's structure and ground state.", "In our tests on oxides, the gap in r²SCAN with a U missed measured ones by 0.5 eV on average, and was about as often too wide as too narrow.", "r²SCAN+U can choose the wrong magnetic order, or give one to a crystal that really has none."], "structure": {"cell": {"a": 5.144, "b": 7.525, "c": 5.356, "beta": 90.27}, "sites": [["Mg", "2e", 0.0113, 0.25, 0.4338], ["Mg", "2e", 0.5022, 0.25, 0.9603], ["Fe", "2a", 0, 0, 0], ["Ta", "2d", 0.5, 0, 0.5], ["O", "2e", 0.6319, 0.25, 0.5634], ["O", "2e", 0.8759, 0.25, 0.0689], ["O", "4f", 0.1824, 0.0676, 0.6764], ["O", "4f", 0.3294, 0.0675, 0.1865]], "relaxed_in": "r²SCAN+U (U = 2.5 eV on Fe)", "starting_structure": "a calculated one from the Alexandria database"}, "values": {"mean_charges_e": {"Mg": 1.77, "Fe": 1.95, "Ta": 3.0, "O": -1.41}, "charges_of_unlike_sites_e": {"O1": -1.43, "O2": -1.45, "O3": -1.39, "O4": -1.41}, "mean_basin_volumes_Å3": {"Mg": 5.0, "Fe": 7.5, "Ta": 8.8, "O": 12.9}}, "ground_state": {"method": "r²SCAN+U", "program": "our DFT code", "energy_above_hull_meV_per_atom": 101, "magnetic_order": "antiferromagnetic"}, "run_times": {"this_property": ["Our DFT code, r²SCAN+U single point with Bader charges (40 atoms, 96 k-points, spin-polarised): 40 s on 16 vCPUs (AMD EPYC)."]}}